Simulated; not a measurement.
{"formula": "LaYRu2Ga2", "space_group": "P-3m1", "property": "orbital make-up of the electronic states", "method": {"name": "r²SCAN, with Löwdin's projections of the states", "program": "our DFT code", "known_error": "In our tests on 61 crystals, our DFT code and VASP agreed within 0.05 eV on a centre and 1 point on a share nine times in ten, but another choice of orbitals often changes a share by 10 to 60% of itself, and typically moves a centre by 0.1 eV, or by 0.3 for an early metal's d and 0.7 for a metal's p."}, "notes": ["Our DFT code projects the states on free atoms' orbitals, made orthogonal by Löwdin's method, and our own script averages over energy, so counts and shares are approximate.", "A shell's centre is the mean energy of the middle 80% of its filled states, over all its element's atoms, and its marks are the means around their 10% and 90% points. Its count includes its share of the bonds, so a formally empty shell has one too.", "Energies are from the Fermi level, and states are counted down to −12 eV, or −17 for La 5d, Y 4d, Ga 4s and Ga 4p. A shell may have gaps between its marks, so its centre is a mean and needn't be a level. Weight in a distant band can pull a mark far out, and the centre too.", "Densities of states are of both spins, and are converged to about 5%, except beside narrow peaks and in dips. Those at the Fermi level are averaged over about 0.1 eV, so beside a steep edge they take in its tail.", "The rest of the states lies in shells that aren't named, such as most elements' outer s, or in no orbital, as between the atoms. Most metals' empty p shells aren't projected on, so their neighbours' counts and shares take in part of that weight.", "The d shells of La and Y are wide enough to take in part of the neighbours' states, so their weight in the filled states and at the Fermi level can be too high.", "The f shell of La is empty in the free atom, so its count is mixed in from other states, and its weight in the filled states and at the Fermi level depends much on the projection."], "values": {"filled_shells": {"La 5d": {"electrons_per_atom": 2.0, "centre_eV": -2.18, "lower_mark_eV": -5.8, "upper_mark_eV": -0.5}, "La 4f": {"electrons_per_atom": 0.2, "centre_eV": -1.36, "lower_mark_eV": -3.4, "upper_mark_eV": -0.3}, "Y 4d": {"electrons_per_atom": 1.9, "centre_eV": -2.47, "lower_mark_eV": -6.3, "upper_mark_eV": -0.6}, "Ru 4d": {"electrons_per_atom": 7.5, "centre_eV": -1.74, "lower_mark_eV": -3.2, "upper_mark_eV": -0.8}, "Ga 4s": {"electrons_per_atom": 1.2, "centre_eV": -6.73, "lower_mark_eV": -7.5, "upper_mark_eV": -4.1}, "Ga 4p": {"electrons_per_atom": 2.0, "centre_eV": -2.54, "lower_mark_eV": -4.2, "upper_mark_eV": -0.7}}, "states_at_the_fermi_level_per_eV_per_atom": 0.61, "mean_states_per_eV_per_atom_in_ranges_from_the_fermi_level": {"−1.5 to 0 eV": 1.09, "−0.3 to 0 eV": 0.52, "0 to 0.3 eV": 0.64, "0 to 1.5 eV": 0.76}, "shares_at_the_fermi_level_percent": {"Ru 4d": 34, "Ga 4p": 27, "La 5d": 15, "Y 4d": 13, "Ga 4s": 2, "La 4f": 2, "the rest": 7}, "states_at_the_fermi_level_per_eV_per_atom_of_its_element": {"La 5d": 0.54, "La 4f": 0.072, "Y 4d": 0.47, "Ru 4d": 0.62, "Ga 4s": 0.04, "Ga 4p": 0.49}}, "structure": {"cell": {"a": 4.289, "c": 7.882}, "sites": [["La", "1a", 0, 0, 0], ["Y", "1b", 0, 0, 0.5], ["Ru", "2d", "1/3", "2/3", 0.2645], ["Ga", "2d", "1/3", "2/3", 0.7263]], "relaxed_in": "r²SCAN", "starting_structure": "a calculated one from the Alexandria database"}, "ground_state": {"method": "r²SCAN", "program": "our DFT code", "energy_above_hull_meV_per_atom": 116, "magnetic_order": "none"}, "notes_on_the_results": {"notes": ["Within 1.5 eV of the Fermi level the density of states, per eV and atom and averaged over about 0.1 eV, is highest (2.06) at −1.20 eV. It stays above half of that from −1.83 to −0.93 eV, which reaches beyond those 1.5 eV. Within 1.5 eV of the Fermi level it is lowest (0.46) at −0.25 eV."]}, "run_times": {"this_property": ["Our DFT code, r²SCAN single point with density of states (6 atoms, 500 k-points, 2,916-point k-mesh for the density of states): 21 s on 16 vCPUs (Intel Xeon)."]}}